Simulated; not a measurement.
{"formula": "Li2PaCoH8", "space_group": "P2/m", "property": "magnetic ground state among collinear orders", "method": {"name": "r²SCAN", "program": "dft", "known_error": "On compounds of Ce, Yb and the actinides in our tests, it told rightly whether a magnet has a net moment or is an antiferromagnet in 29 of 41, and gave moments to 30 of 43 that have no magnetic order. Its competing phases and elements may have used any of our builds. Put on one zero, their energies agreed within 0.13 meV per atom in nine of ten, but about one magnetic run in fifty ended in another state."}, "notes": ["The moments are spins alone, and a site's is that within a sphere whose radius is about 0.4 of its atom's shortest bond.", "The values with spin–orbit coupling rest on a further run, with no atom moved and the spins started along c. All the others leave it out.", "The polarisation is averaged over about 0.1 eV.", "Moments that are too large can reverse the polarisation's sign, as they do in iron.", "Few compounds of Pa have been made, so a missing competing phase is likelier than usual.", "A partly filled 5f shell has several states in r²SCAN, and a calculation can end in one that is up to 0.1 eV per atom above the lowest, with another gap and another ranking of the magnetic orders. In our tests, r²SCAN's volumes for metals with moments on uranium, plutonium or americium ran from 6% too small to 15% too large.", "In our tests r²SCAN made most magnetic metals' net moments too large, a few by over half. A weak moment can be several times too large, and even a large one may not be real."], "caution": "Some of these results are doubtful; see the notes after them.", "structure": {"cell": {"a": 4.413, "b": 4.289, "c": 5.225, "beta": 104.34}, "sites": [["Li", "2m", 0.434, 0, 0.72], ["Pa", "1b", 0, 0.5, 0], ["Co", "1h", 0.5, 0.5, 0.5], ["H", "2m", 0.2061, 0, 0.9604], ["H", "2n", 0.4391, 0.5, 0.7916], ["H", "4o", 0.2435, 0.2522, 0.3991]], "relaxed_in": "r²SCAN", "starting_structure": "a calculated one from the Alexandria database"}, "values": {"magnetic_order": "ferromagnetic", "kind_of_order_is_decided_in_this_method": false, "net_moment_μB_per_formula_unit": 1.98, "magnetisation_T": 0.24, "site_moments_μB": {"Pa": 0.97, "Co": 0.52}, "spin_polarisation_at_fermi_level_percent": 80, "with_spin_orbit": {"sizes_of_spin_moments_μB": {"Pa": 0.85, "Co": 0.54}, "net_spin_moment_μB_per_formula_unit": 1.88}, "without_it_on_the_same_k_points": {"sizes_of_spin_moments_μB": {"Pa": 0.97, "Co": 0.51}, "net_spin_moment_μB_per_formula_unit": 1.97}, "list_of_orders": [{"order": "spins opposed in none of the Co–Pa pairs at 2.95 Å, all at 3.85 Å, none of the Pa–Pa pairs at 4.29 Å and all at 4.40 Å", "energy_meV_per_magnetic_atom": -7.6}, {"order": "parallel spins", "energy_meV_per_magnetic_atom": 0}, {"order": "spins opposed in none of the Co–Pa pairs at 2.95 Å, all at 3.85 Å, none of the Pa–Pa pairs at 4.29 Å and all at 4.40 Å (0.7 μB on Pa)", "energy_meV_per_magnetic_atom": 10.3}]}, "ground_state": {"method": "r²SCAN", "program": "dft", "energy_above_hull_meV_per_atom": 64}, "notes_on_the_results": {"notes": ["By their coarse meshes of k-points, the list's energies can be several meV off.", "The moments on protactinium are the spins alone, without the orbital moment, which opposes the spin and is usually as large or larger. The real moments on protactinium, and their order, may be quite different, and in many such metals they vanish.", "The magnetic order is undecided, since the lowest states are too close to rank with confidence. One of them has opposed spins and no net moment, and the values are for another.", "This is the lowest state found from 14 collinear starts. The list's distances and energies, per Pa or Co atom, are from rougher runs with fewer k-points, on the structure relaxed from parallel spins. With the two compared states relaxed and with the full k-points, the best other state lies 3.9 meV per Pa or Co atom higher. The list leaves out further states, from +14.5 up.", "It isn't a half-metal: the minority spin has a gap of 2.11 eV, but the Fermi level lies 0.09 eV above it. DFT can miss strong correlation in the 5f bands of protactinium, so the real states at the Fermi level may be quite different.", "Spin–orbit coupling takes the ground state's density of states at the Fermi level from 0.18 to 0.24 per eV per atom."]}}